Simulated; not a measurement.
{"formula": "CaCoAgGe", "space_group": "P4/nmm", "property": "altermagnetism and spin splitting", "method": {"name": "r²SCAN", "program": "dft", "known_error": "Its classing of a given order agreed with a second analysis for all 137 antiferromagnets in our tests, so it is as sure as the calculated order and structure."}, "notes": ["In the calculated order, spins are opposed in all of the Co–Co pairs at 2.76 Å and in none at 3.90 Å. The real crystal's pattern can be another.", "The remaining notes are on the crystal's structure and ground state.", "r²SCAN puts the magnetic metals Cr, Fe and Co too low in energy beside many of their compounds, so one that has been made can seem unstable, most of all where that element is among its competing phases."], "caution": "The crystal's structure or ground state is in some doubt; see the notes after the results.", "structure": {"origin_choice": 2, "cell": {"a": 3.901, "c": 10.22}, "sites": [["Ca", "2c", 0.25, 0.25, 0.2471], ["Co", "2a", 0.75, 0.25, 0], ["Ag", "2b", 0.75, 0.25, 0.5], ["Ge", "2c", 0.25, 0.25, 0.8785]], "relaxed_in": "r²SCAN", "starting_structure": "a calculated one from the Alexandria database"}, "values": {"is_altermagnet": false, "largest_spin_moment_within_a_sphere_μB": 0.31}, "ground_state": {"method": "r²SCAN", "program": "dft", "energy_above_hull_meV_per_atom": 130, "magnetic_order": "antiferromagnetic", "kind_of_order_is_decided_in_this_method": false}, "notes_on_the_results": {"notes": ["It isn't an altermagnet, since an inversion takes one spin's atoms to the other's, which makes the two spins' bands the same at every k-point. None of the orders that were searched is one.", "The remaining notes are on the crystal's structure and ground state.", "The magnetic order is undecided, since the lowest states are too close to rank with confidence. DFT often gives a metal weak moments that the real one lacks, so this one's may not be real."]}}